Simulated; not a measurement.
{"formula": "Co4Pt", "space_group": "I4/m", "property": "electric field gradients and quadrupole couplings", "method": {"name": "r²SCAN", "program": "dft", "known_error": "These runs use the DFT code's usual PAW data, as the ground state did."}, "notes": ["The gradients are for atoms at rest. Vzz is the tensor's principal value of largest size. A coupling is the size of eQVzz/h, for the isotope's tabulated quadrupole moment Q (Stone, IAEA, INDC(NDS)-0833, 2021).", "Spin–orbit coupling is left out, which can move the gradients at and beside Pt. In our tests it moved some heavy elements' by next to nothing, and Bi's in Bi₂Se₃ by over half.", "We haven't compared a gradient at Pt with measurement, so the known error doesn't cover it.", "The gradients are those of the magnetic state, whose order, uneven filling of the orbitals or slight distortion can give a site a gradient or an asymmetry that the structure's symmetry forbids. Where it makes a site's atoms differ, the largest is given. An NQR line leaves out the hyperfine field of that order, which would split it.", "The remaining notes are on the crystal's structure and ground state.", "r²SCAN puts the magnetic metals Cr, Fe and Co too low in energy beside many of their compounds, so one that has been made can seem unstable, most of all where that element is among its competing phases.", "r²SCAN can give a metal moments that are too large, or that the real one lacks, and can choose the wrong order."], "caution": "Some of these results are doubtful; see the notes after them.", "values": {"sites": {"Co": {"Vzz_1e21_V_per_m2": 0.58, "asymmetry": 0.01, "isotope": "59Co", "quadrupole_coupling_size_MHz": 5.94, "highest_NQR_line_MHz": 1.27}, "Pt": {"Vzz_1e21_V_per_m2": 2.51, "asymmetry": 0.0, "Vzz_axis": "along c"}}}, "structure": {"cell": {"a": 5.739, "c": 3.606}, "sites": [["Co", "8h", 0.192, 0.4047, 0], ["Pt", "2a", 0, 0, 0]], "relaxed_in": "r²SCAN", "starting_structure": "a calculated one from the Alexandria database"}, "ground_state": {"method": "r²SCAN", "program": "dft", "energy_above_hull_meV_per_atom": 58, "magnetic_order": "ferromagnetic"}, "notes_on_the_results": {"notes": ["By Löwdin's projections in the DFT code, Pt's d orbitals hold 9.06 electrons, and dxy + dx²−y² − (dxz + dyz)/2 − dz² is −0.01, with z along the axis of Vzz. These counts move charge from anions to cations, so they compare only between sites with like neighbours, and to about 0.03 electron. A positive imbalance makes Vzz more positive, but uneven p orbitals, which aren't counted, often outweigh it.", "The gradient at Pt is what is left of large parts that cancel.", "At Co, a coarser mesh of k-points may change the gradient by up to a quarter, or by 0.04 × 10²¹ V/m² where it is small."]}, "run_times": {"this_property": ["r²SCAN single point with electric field gradients (5 atoms, 6,912 k-points, spin-polarised): 1.9 min on 16 vCPUs (Intel Xeon).", "r²SCAN single point with electric field gradients on a coarser k-mesh as a check (5 atoms, 3,072 k-points, spin-polarised): 1.8 min on 4 vCPUs (Intel Xeon).", "r²SCAN single point (5 atoms, 1,440 k-points, spin-polarised): 99 s on 4 vCPUs (AMD EPYC).", "Together these used 43 vCPU-minutes."]}}